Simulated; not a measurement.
{"formula": "ZnSiAsP", "space_group": "I2_12_12_1", "property": "point defect", "of": {"defect": "As vacancy"}, "method": {"name": "HSE06 supercell at one k-point, with the atoms held where r²SCAN left them after a search in PBEsol, and corrected for its size", "program": "VASP 6.6.1, with our DFT code for the band gap and the permittivities, and pydefect 0.10.1 for the correction", "known_error": "Seven anion vacancies' levels were 0.5 eV from measured ones on average."}, "notes": ["Charges from +3 to −1 were calculated, in a supercell of 48 atoms whose images lie 10.2 Å apart. There, at one mean-value k-point, away from Γ, VASP relaxed twelve defect structures with PBEsol, and then, with r²SCAN, the best at each charge that the defect held. A relaxation stops, often at its first step in the second functional, once it is predicted to gain under 4 meV more in the first or 8 meV in the second, and that gain is counted. One that runs out of steps may have up to 50 meV left. The size correction (after Kumagai and Oba) uses a static permittivity of 11.9.", "The remaining notes are on the crystal's structure and ground state.", "The gap in r²SCAN is typically 20 to 30% too narrow, by our tests."], "caution": "Some of these results are doubtful; see the notes after them.", "values": {"host_band_gap_eV": 1.81, "stable_charges": [1, 0, -1], "transition_levels": [{"charges": "+1/0", "above_valence_band_eV": 0.68, "below_conduction_band_eV": 1.14}, {"charges": "0/-1", "above_valence_band_eV": 0.86, "below_conduction_band_eV": 0.96}]}, "structure": {"cell": {"a": 5.471, "b": 5.509, "c": 10.694}, "sites": [["Zn", "4c", 0, 0.25, 0.1175], ["Si", "4c", 0, 0.25, 0.6213], ["As", "4a", 0.26, 0, 0.25], ["P", "4b", 0.25, 0.5197, 0]], "relaxed_in": "r²SCAN", "starting_structure": "a calculated one from the Materials Project"}, "ground_state": {"method": "r²SCAN", "program": "our DFT code", "energy_above_hull_meV_per_atom": 8, "magnetic_order": "none"}, "notes_on_the_results": {"notes": ["VASP then ran HSE06 on three of the defect's structures and on the perfect cell, with the atoms held. Those are the states that were stable in r²SCAN or might become so, and the hybrid hasn't tested any other charge. The valence-band top is the perfect cell's highest level, moved by r²SCAN's step from its k-point to the true top, and the gap of 1.8 eV is HSE06's by our DFT code.", "As the Fermi level rises through the gap, the defect's charge goes from +1 to 0, then −1. (+1/0) lies 0.68 eV above the valence-band top and 1.14 eV below the conduction-band bottom. (0/−1) lies 0.86 eV above the valence-band top and 0.96 eV below the conduction-band bottom.", "Counting from the valence-band top, the study from r²SCAN's energies, in the same gap, has (+1/0) at 0.75 eV; (0/−1) at 0.95 eV.", "At a charge of +1, its 2 nearest Si (at first 2.35 Å away) move about 0.2 Å inwards, and its 2 nearest Zn (at first 2.44 Å away) move about 0.2 Å outwards. At a charge of 0, with one unpaired electron and 33% of the atoms' spin on one Si, its 2 nearest Si (at first 2.35 Å away) move by 0.1 to 0.3 Å inwards, and its 2 nearest Zn (at first 2.44 Å away) move by up to 0.2 Å outwards and 0.4 Å inwards. At a charge of −1, its 2 nearest Si (at first 2.35 Å away) move about 0.25 Å inwards, and its 2 nearest Zn (at first 2.44 Å away) move about 0.55 Å inwards.", "The charge 0 is stable by only 0.09 eV, which is within this method's error, so it may not be stable at all."]}, "run_times": {"this_property": ["Our DFT code, r²SCAN single point (8 atoms, 72 k-points): 11 s on 4 vCPUs (Intel Xeon Platinum 8259CL).", "Our DFT code, HSE06 single point with band energies (8 atoms, 5×5×5 k-mesh, bands at 3 k-points): 69 s on 16 vCPUs (AMD EPYC).", "Our DFT code, r²SCAN single point with band energies (8 atoms, 128 k-points, bands at 4 k-points): 10 s on 4 vCPUs (AMD EPYC).", "Our DFT code, r²SCAN DFPT Γ-point phonons, permittivity and Born charges with their ground state (8 atoms, 128 k-points, 432-point k-mesh for the density and further k-points of its own for the field's response): 43 s on 16 vCPUs (AMD EPYC).", "pydefect, finite-size charge corrections, 13 runs: 2 to 3 s each on 4 vCPUs, summing to 33 s.", "Its runs, timed or not, include those on the perfect crystal, and the semilocal search for the defect's structures."]}}